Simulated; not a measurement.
{"formula": "Sr3SbN", "space_group": "Pm-3m", "property": "band gap", "method": {"name": "HSE06, without phonons or spin–orbit coupling, but for the values that name the coupling", "program": "dft"}, "notes": ["The change that spin–orbit coupling makes to the gap is from HSE06 made self-consistent with it.", "In our tests on 16 gaps under 4 eV, HSE06 with the coupling was 0.2 eV narrower than measured on average, and it can be 1 eV narrower in an ionic crystal."], "caution": "The crystal's structure or ground state is in some doubt; see the notes after the results.", "structure": {"cell": {"a": 5.163}, "sites": [["Sr", "3c", 0, 0.5, 0.5], ["Sb", "1a", 0, 0, 0], ["N", "1b", 0.5, 0.5, 0.5]], "relaxed_in": "r²SCAN+rVV10", "starting_structure": "a calculated one from the Materials Project"}, "values": {"band_gap_eV": 0.95, "gap_type": "direct", "valence_top_at": "Γ", "conduction_bottom_at": "Γ", "least_direct_gap_eV": 0.95, "band_gap_with_spin_orbit_eV": 0.86, "least_direct_gap_with_spin_orbit_eV": 0.86}, "measured": ["The measured optical gap is 1.15 eV, at an unstated temperature, by diffuse reflectance, on a powder, taken here to be of the form with space group Pm-3m (Gäbler et al., Zeitschrift für anorganische und allgemeine Chemie, 2004).", "A measured optical gap includes the effect of vibrations, which usually narrow it, by as much as 1 eV in the widest gaps. The exciton's binding lowers it too, and only some calculations include that. It can lie above a calculated one where the gap is indirect or forbidden, or where it is read from a Tauc plot, which depends on the kind of transition that is assumed."], "ground_state": {"method": "r²SCAN+rVV10", "program": "dft", "energy_above_hull_meV_per_atom": 0, "band_gap_eV": 0.51, "band_gap_with_spin_orbit_eV": 0.47, "magnetic_order": "none"}, "notes_on_the_results": {"notes": ["The remaining notes are on the crystal's structure and ground state.", "Learned potentials relaxed some other structures of this formula and put them higher, and DFT didn't calculate them, so one may still be lower."], "on_the_method": {"known_error": "In our tests on 27 semiconductors to which it gave under 1 eV, HSE06 missed the measured gap by 0.2 eV on average."}}, "run_times": {"this_property": ["HSE06 single point, 2 runs (5 atoms): 10 s (108 k-points) and 11 s (32 k-points) on 16 vCPUs.", "HSE06+SOC single point (5 atoms, 32 k-points): 29 s on 16 vCPUs (AMD EPYC).", "Together these used 13 vCPU-minutes."]}}